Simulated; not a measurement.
{"formula": "Yb2Ni7", "space_group": "R-3m", "property": "magnetic ground state among collinear orders", "method": {"name": "r²SCAN", "program": "dft", "known_error": "On compounds of Ce, Yb and the actinides in our tests, it told rightly whether a magnet has a net moment or is an antiferromagnet in 29 of 41, and gave moments to 30 of 43 that have no magnetic order. Its competing phases and elements may have used any of our builds. Put on one zero, their energies agreed within 0.13 meV per atom in nine of ten, but about one magnetic run in fifty ended in another state."}, "notes": ["The moments are spins alone, and a site's is that within a sphere whose radius is about 0.4 of its atom's shortest bond.", "A label such as Yb1 counts that element's sites, in the structure's order.", "The values with spin–orbit coupling rest on a further run, with no atom moved and the spins started along c. All the others leave it out.", "Moments that are too large can reverse the polarisation's sign, as they do in iron.", "r²SCAN binds trivalent Yb too weakly, by about 0.6 eV for each Yb atom beyond its usual error, and divalent YbCl₂ by 0.4, in our tests against measurement. It also puts Yb's filled 4f levels too high, which narrows the gap of a compound of divalent Yb or closes it.", "In our tests r²SCAN made most magnetic metals' net moments too large, a few by over half. A weak moment can be several times too large, and even a large one may not be real."], "caution": "Some of these results are doubtful; see the notes after them.", "structure": {"cell": {"a": 4.881, "c": 35.623}, "sites": [["Yb", "6c", 0, 0, 0.3518], ["Yb", "6c", 0, 0, 0.4486], ["Ni", "3a", 0, 0, 0], ["Ni", "6c", 0, 0, 0.1119], ["Ni", "6c", 0, 0, 0.2218], ["Ni", "9d", 0.5, 0, 0.5], ["Ni", "18h", 0.1665, 0.8335, 0.724]], "relaxed_in": "r²SCAN", "starting_structure": "a calculated one from the Materials Project"}, "values": {"magnetic_order": "ferromagnetic", "kind_of_order_is_decided_in_this_method": false, "net_moment_μB_per_formula_unit": 3.25, "magnetisation_T": 0.31, "site_moments_μB": {"Yb1": 0.27, "Yb2": 0.42, "Ni1": 0.29, "Ni2": 0.47, "Ni3": 0.46, "Ni4": 0.55, "Ni5": 0.4}, "spin_polarisation_at_fermi_level_percent": -76, "with_spin_orbit": {"sizes_of_spin_moments_μB": {"Yb": 0.26, "Ni": {"from": 0.28, "to": 0.55}}, "net_spin_moment_μB_per_formula_unit": 3.03}, "without_it_on_the_same_k_points": {"sizes_of_spin_moments_μB": {"Yb": {"from": 0.26, "to": 0.42}, "Ni": {"from": 0.28, "to": 0.54}}, "net_spin_moment_μB_per_formula_unit": 3.24}, "list_of_orders": [{"order": "spins opposed in all of the Yb1–Yb2 pairs at 3.45 Å", "energy_meV_per_magnetic_atom": -1.2}, {"order": "parallel spins", "energy_meV_per_magnetic_atom": 0}, {"order": "no moments", "energy_meV_per_magnetic_atom": 33}]}, "ground_state": {"method": "r²SCAN", "program": "dft", "energy_above_hull_meV_per_atom": 0}, "notes_on_the_results": {"notes": ["By their coarse meshes of k-points, the list's energies can be several meV off.", "The polarisation is averaged over about 0.1 eV, and is negative since it favours the minority spin.", "The magnetic order is undecided, since the lowest states are too close to rank with confidence. One of them has a net moment of 2.4 μB per formula unit, and the values are for another.", "This is the lowest state found from 13 collinear starts. The list's distances and energies, per magnetic atom, are from rougher runs with fewer k-points, on the structure relaxed from parallel spins. With the two compared states relaxed and with the full k-points, the lowest of them no longer lies lower. The atoms that count as magnetic here are half of the Yb and all of the Ni.", "Spin–orbit coupling takes the ground state's density of states at the Fermi level from 1.67 to 2.20 per eV per atom. So large a change may come from a sharp peak, and is then unreliable."]}}